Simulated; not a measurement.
{"formula": "K3Ge2I7", "space_group": "I4/mmm", "property": "electric field gradients and quadrupole couplings", "method": {"name": "r²SCAN+rVV10", "program": "dft", "known_error": "In our tests on 74 crystals, 83 quadrupole couplings of various elements lay typically 10% from the measured ones, and within 25% four times in five, though small ones can be far off."}, "notes": ["The gradients are for atoms at rest. Vzz is the tensor's principal value of largest size. A coupling is the size of eQVzz/h, for the isotope's tabulated quadrupole moment Q (Stone, IAEA, INDC(NDS)-0833, 2021). A site's number counts its element's sites in the structure's order.", "Spin–orbit coupling is left out, which can move the gradients at and beside I. In our tests it moved some heavy elements' by next to nothing, and Bi's in Bi₂Se₃ by over half.", "The remaining notes are on the crystal's structure and ground state.", "With spin–orbit coupling a gap in r²SCAN+rVV10 is usually too narrow, so it needn't be nearer the real one than the gap without."], "caution": "The crystal's structure or ground state is in some doubt; see the notes after the results.", "values": {"sites": {"K1": {"Vzz_1e21_V_per_m2": 0.28, "asymmetry": 0.0, "isotope": "39K", "quadrupole_coupling_size_MHz": 0.415, "highest_NQR_line_MHz": 0.208}, "K2": {"Vzz_1e21_V_per_m2": -0.64, "asymmetry": 0.0, "isotope": "39K", "quadrupole_coupling_size_MHz": 0.929, "highest_NQR_line_MHz": 0.465}, "Ge": {"Vzz_1e21_V_per_m2": -0.38, "asymmetry": 0.0, "isotope": "73Ge", "quadrupole_coupling_size_MHz": 1.8, "highest_NQR_line_MHz": 0.299}, "I1": {"Vzz_1e21_V_per_m2": 36.2, "asymmetry": 0.0, "Vzz_axis": "along c (towards a neighbouring Ge)", "isotope": "127I", "quadrupole_coupling_size_MHz": 602, "highest_NQR_line_MHz": 181}, "I2": {"Vzz_1e21_V_per_m2": 32.3, "asymmetry": 0.0, "Vzz_axis": "along c (towards a neighbouring Ge)", "isotope": "127I", "quadrupole_coupling_size_MHz": 537, "highest_NQR_line_MHz": 161}, "I3": {"Vzz_1e21_V_per_m2": 45.6, "asymmetry": 0.11, "Vzz_axis": "at right angles to c (towards a neighbouring Ge)", "isotope": "127I", "quadrupole_coupling_size_MHz": 758, "highest_NQR_line_MHz": 227}}}, "structure": {"cell": {"a": 5.811, "c": 29.08}, "sites": [["K", "2a", 0, 0, 0], ["K", "4e", 0, 0, 0.1771], ["Ge", "4e", 0, 0, 0.3954], ["I", "2b", 0, 0, 0.5], ["I", "4e", 0, 0, 0.2962], ["I", "8g", 0, 0.5, 0.0989]], "relaxed_in": "r²SCAN+rVV10", "starting_structure": "a calculated one from the Alexandria database"}, "ground_state": {"method": "r²SCAN+rVV10", "program": "dft", "energy_above_hull_meV_per_atom": 61, "magnetic_order": "none"}, "notes_on_the_results": {"notes": ["By Löwdin's projections, I1's p orbital along the axis of Vzz holds 1.57 electrons, and the two across it 1.93 each on average; I2's p orbital along the axis of Vzz holds 1.63 electrons, and the two across it 1.93 each on average; I3's p orbital along the axis of Vzz holds 1.50 electrons, and the two across it 1.92 each on average. These counts move charge from anions to cations, so they compare only between sites with like neighbours, and to about 0.03 electron. In our tests such counts followed large changes of a gradient, but not always those of about 10%.", "The remaining notes are on the crystal's structure and ground state.", "At its size, the gap in r²SCAN+rVV10 is typically 20 to 40% too narrow, by our tests, and can be under half the real one."]}, "run_times": {"this_property": ["r²SCAN+rVV10 single point with electric field gradients (12 atoms, 100 k-points): 24 s on 4 vCPUs (Intel Xeon).", "r²SCAN+rVV10 single point (12 atoms, 100 k-points): 43 s on 4 vCPUs (Intel Xeon).", "Together these used 4.5 vCPU-minutes."]}}